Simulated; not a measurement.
{"formula": "RbPbCl3", "space_group": "R-3", "property": "effective masses", "method": {"name": "r²SCAN+rVV10 without spin–orbit coupling or phonons, as the bare bands' conductivity masses, averaged over each edge's carriers at 300 K", "program": "The DFT code and BoltzTraP2 26.3.1"}, "notes": ["A carrier's mass is the harmonic mean over directions.", "The distance to the next band is the least at one k-point, among the states within 0.1 eV of the edge.", "A density-of-states mass gives the effective density of states at 300 K, and can lie under the conductivity mass where a band isn't parabolic.", "Spin–orbit coupling on its heavy atoms can change the masses markedly.", "Coordinates of k are in the reciprocal axes of the conventional cell.", "The remaining notes are on the crystal's structure and ground state.", "Without spin–orbit coupling, the gap in r²SCAN+rVV10 of a halide of Tl or Pb is typically about 10% too narrow.", "With spin–orbit coupling a gap in r²SCAN+rVV10 is usually too narrow, so it needn't be nearer the real one than the gap without."], "caution": "Some of these results are doubtful; see the notes after them.", "values": {"electron_mass_mₑ": 0.87, "electron_masses_by_direction_mₑ": {"in the ab plane": 0.75, "along c": 1.3}, "electron_density_of_states_mass_mₑ": 0.87, "effective_density_of_conduction_states_at_300_K_per_cm3": 2e+19, "conduction_bottom_at": "zone-boundary point k = (0, 0, 1.5)", "distance_to_the_next_conduction_band_eV": 1.06, "hole_mass_mₑ": 5.6, "hole_masses_by_direction_mₑ": {"in the ab plane": 6.1, "along c": 4.8}, "hole_density_of_states_mass_mₑ": 4.3, "effective_density_of_valence_states_at_300_K_per_cm3": 2.2e+20, "valence_top_at": "Γ", "distance_to_the_next_valence_band_eV": 0.21}, "structure": {"cell": {"a": 7.688, "c": 20.711}, "sites": [["Rb", "6c", 0, 0, 0.1361], ["Pb", "6c", 0, 0, 0.3428], ["Cl", "18f", 0.0286, 0.3997, 0.9215]], "relaxed_in": "r²SCAN+rVV10", "starting_structure": "a calculated one from the Alexandria database"}, "ground_state": {"method": "r²SCAN+rVV10", "program": "dft", "energy_above_hull_meV_per_atom": 60, "magnetic_order": "none"}, "notes_on_the_results": {"notes": ["The remaining notes are on the crystal's structure and ground state.", "Another structure of this formula, one built by analogy with a form of RbPbI₃, in space group Pnma, lies 42 meV per atom below the crystal."], "on_the_method": {"known_error": "We have no test on bands as narrow as its holes', whose masses depend strongly on the functional, and whose real carriers often hop as small polarons."}}, "run_times": {"this_property": ["r²SCAN+rVV10 single point with band energies (10 atoms, 3×3×3 k-mesh, bands at 35 k-points): 16 s on 4 vCPUs (Intel Xeon).", "r²SCAN+rVV10 single point with band energies, 4 runs (10 atoms, 3×3×3 k-mesh): from 8 s (bands at 143 k-points) to 26 s (bands at 320 k-points) on 16 vCPUs, summing to 52 s.", "BoltzTraP2, band interpolation and Boltzmann transport (10 atoms, 3 bands, 205 irreducible k-points): 4 s on 4 vCPUs (AMD EPYC).", "Together these used 15 vCPU-minutes."]}}